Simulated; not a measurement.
{"formula": "Mn3Fe2", "space_group": "R-3m", "property": "Bader charges", "method": {"name": "r²SCAN, with Bader's analysis of the density", "program": "our DFT code", "known_error": "In our tests on over 100 crystals, our DFT code's and VASP's mean charges of an element differed by 0.01 e in the median, and by about 0.3 e at most, in perchlorates, where our DFT code's match a calculation with all the electrons."}, "notes": ["Sites are numbered by element in the order of the structure's list, and are given only where an element's atoms differ by 0.05 e or more.", "A Bader charge is not an oxidation state: in a salt it's usually smaller, and in an alloy it also counts how the atoms share the space.", "Our own script averages the atoms' charges, and gives any maximum of the density on a bond between two like atoms of a non-metal or metalloid to those atoms.", "Electrons between the atoms, as in an electride, count as an atom's unless the density has a maximum there.", "The remaining notes are on the crystal's structure and ground state.", "r²SCAN puts the magnetic metals Cr, Fe and Co too low in energy beside many of their compounds, so one that has been made can seem unstable, most of all where that element is among its competing phases.", "r²SCAN can give a metal moments that are too large, or that the real one lacks, and can choose the wrong order.", "r²SCAN's large moments on Mn made several metals' volumes over 5% too large in our tests."], "caution": "The crystal's structure or ground state is in some doubt; see the notes after the results.", "structure": {"cell": {"a": 2.695, "c": 32.23}, "sites": [["Mn", "3a", 0, 0, 0], ["Mn", "6c", 0, 0, 0.1997], ["Fe", "6c", 0, 0, 0.401]], "relaxed_in": "r²SCAN", "starting_structure": "a calculated one from the Alexandria database"}, "values": {"mean_charges_e": {"Mn": 0.09, "Fe": -0.13}, "charges_of_unlike_sites_e": {"Mn1": 0.12, "Mn2": 0.07}, "mean_basin_volumes_Å3": {"Mn": 13.3, "Fe": 13.8}}, "ground_state": {"method": "r²SCAN", "program": "our DFT code", "energy_above_hull_meV_per_atom": 157, "magnetic_order": "antiferromagnetic", "kind_of_order_is_decided_in_this_method": false}, "notes_on_the_results": {"notes": ["The remaining notes are on the crystal's structure and ground state.", "Another structure of this formula, one built by analogy with a form of Re₃Fe₂, in space group P4_132, lies 51 meV per atom below the crystal.", "The magnetic order is undecided, since the lowest states are too close to rank with confidence."]}, "run_times": {"this_property": ["Our DFT code, r²SCAN single point with Bader charges (10 atoms, 784 k-points, spin-polarised): 18 s on 16 vCPUs (AMD EPYC)."]}}